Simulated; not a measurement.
{"formula": "K2Cr2SnS6", "space_group": "C2/m", "property": "magnetic ordering temperature, exchange couplings and magnons", "method": {"name": "r²SCAN fit to collinear orders' energies, with a classical Monte Carlo", "program": "The DFT code and UppASD 6.0.2", "known_error": "On insulators in our tests, it came within a quarter of the measured ordering temperature for 8 of 17, and was mostly too high."}, "notes": ["The couplings are from the energies of collinear orders, with the relaxed crystal held. 15 runs were made, in cells of up to 22 atoms. The k-meshes have 20 to 40 points.", "The Curie–Weiss temperature is much rougher than an ordering temperature, and can have the wrong sign where couplings compete.", "A coupling's neighbours are the number of such pairs that an atom of its first site has, on average.", "With the same couplings, quantum spins S would have mean-field and Curie–Weiss temperatures (S + 1)/S times as large as these classical ones.", "For Cr, Mn, Fe and Ni, r²SCAN's couplings are about 1.2 to 2.2 times too strong (judging by Alaei et al., arXiv:2504.15764). Classical spins order too low, which partly hides that in the temperature.", "The values leave out spin–orbit coupling.", "The remaining notes are on the crystal's structure and ground state.", "r²SCAN can choose the wrong magnetic order, or give one to a crystal that really has none."], "caution": "Some of these results are doubtful; see the notes after them.", "structure": {"cell": {"a": 6.255, "b": 10.884, "c": 7.7, "beta": 105.17}, "sites": [["K", "4g", 0, 0.1641, 0], ["Cr", "4h", 0, 0.3329, 0.5], ["Sn", "2c", 0, 0, 0.5], ["S", "4i", 0.289, 0, 0.3185], ["S", "8j", 0.2321, 0.1742, 0.6794]], "relaxed_in": "r²SCAN", "starting_structure": "a calculated one from the Alexandria database"}, "values": {"neel_temperature_K": 34, "mean_field_temperature_K": 111, "curie_weiss_temperature_K": 60, "model_keeps_the_order": true, "magnon_bandwidth_meV": 42, "fastest_magnon_speed_km_per_s": 5.1, "mean_spins_with_what_they_induce_μB": {"Cr": 3.0}, "chief_couplings": [{"pair": "Cr–Cr", "distance_Å": 3.61, "neighbours": 2, "spins": "parallel", "J_meV": 14.1}, {"pair": "Cr–Cr", "distance_Å": 3.64, "neighbours": 1, "spins": "opposed", "J_meV": 11.4}, {"pair": "Cr–Cr", "distance_Å": 6.25, "neighbours": 2, "spins": "parallel", "J_meV": -3.0}, {"pair": "Cr–Cr", "distance_Å": 6.28, "neighbours": 4, "spins": "opposed", "J_meV": -3.0}, {"pair": "Cr–Cr", "distance_Å": 7.24, "neighbours": 2, "spins": "opposed", "J_meV": -3.0}]}, "ground_state": {"method": "r²SCAN", "program": "dft", "energy_above_hull_meV_per_atom": 0, "magnetic_order": "antiferromagnetic"}, "notes_on_the_results": {"notes": ["They are fitted to E = −Σ J e·e over pairs of unit vectors, so a positive J favours parallel spins. There are 6 couplings, out to 7.7 Å, which take in those of longer bonds. Of the couplings, 1 is too small to tell from none, and taken as none. The fit has no separate term for one bond within that reach, at 7.25 Å, so its coupling is either missing or taken in by others. The fit misses the energies by 0.04 meV per spin, where those energies span 40 meV per spin.", "All of one atom's couplings add up to: Cr +28.7 meV. In such a sum each counts as positive where it favours this order. In the model, parallel spins lie 6.5 meV per spin above this order, with the structure held.", "In the model this order is stable against every small turn, so no spiral, canting or other order lies lower.", "In one direction its order has next to no stiffness, since its layers or chains are hardly coupled or since couplings cancel, and a lone layer or chain of such spins never quite orders. So the Monte Carlo's figure is only an estimate: the temperature at which the order spreads across the finite sample that was simulated, or across one of its layers. Whether and where the real crystal orders would depend on its anisotropy and on quantum fluctuations, which are left out. Couplings that oppose this order cancel 38% of those that favour it. The Monte Carlo's figure is sensitive to errors in that share.", "The magnons are from linear spin-wave theory without anisotropy. The long waves' speed in the slowest direction couldn't be settled.", "The remaining notes are on the crystal's structure and ground state.", "Without a U, the gap in r²SCAN of a compound with moments on an open d shell can be several times too narrow."]}, "run_times": {"this_property": ["r²SCAN single point, 11 runs (22 atoms, 24 k-points, spin-polarised): 8 to 18 s each on 16 vCPUs (Intel Xeon), summing to 2.3 min.", "r²SCAN single point, 4 runs (spin-polarised): from 20 s (11 atoms, 40 k-points) to 50 s (22 atoms, 20 k-points) on 4 vCPUs (Intel Xeon), summing to 2.3 min.", "UppASD, classical Heisenberg Monte Carlo temperature scan with the model's ground state and spin waves (4 spins and 22 couplings per cell, supercells of some thousands of spins): 31 s on 16 vCPUs (AMD EPYC).", "Together these used 54 vCPU-minutes."]}}